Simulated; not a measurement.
{"formula": "ScNbRu2", "space_group": "Pmma", "property": "electric field gradients and quadrupole couplings", "method": {"name": "r²SCAN", "program": "dft", "known_error": "In our tests on 74 crystals, 83 quadrupole couplings of various elements lay typically 10% from the measured ones, and within 25% four times in five, though small ones can be far off."}, "notes": ["The gradients are for atoms at rest. Vzz is the tensor's principal value of largest size. A coupling is the size of eQVzz/h, for the isotope's tabulated quadrupole moment Q (Stone, IAEA, INDC(NDS)-0833, 2021). A site's number counts its element's sites in the structure's order."], "caution": "Some of these results are doubtful; see the notes after them.", "values": {"sites": {"Sc": {"Vzz_1e21_V_per_m2": -0.85, "asymmetry": 0.42, "isotope": "45Sc", "quadrupole_coupling_size_MHz": 4.5, "highest_NQR_line_MHz": 0.947}, "Nb": {"Vzz_1e21_V_per_m2": 2.22, "asymmetry": 0.1, "Vzz_axis": "along a", "isotope": "93Nb", "quadrupole_coupling_size_MHz": 17.2, "highest_NQR_line_MHz": 2.87}, "Ru1": {"Vzz_1e21_V_per_m2": 2.72, "asymmetry": 0.57, "isotope": "101Ru", "quadrupole_coupling_size_MHz": 30.3, "highest_NQR_line_MHz": 8.6}, "Ru2": {"Vzz_1e21_V_per_m2": -2.61, "asymmetry": 0.94, "isotope": "101Ru", "quadrupole_coupling_size_MHz": 29.0, "highest_NQR_line_MHz": 7.75}}}, "structure": {"cell": {"a": 4.524, "b": 3.169, "c": 8.964}, "sites": [["Sc", "2e", 0.25, 0, 0.1223], ["Nb", "2e", 0.25, 0, 0.6289], ["Ru", "2f", 0.25, 0.5, 0.3837], ["Ru", "2f", 0.25, 0.5, 0.8631]], "relaxed_in": "r²SCAN", "starting_structure": "a calculated one from the Alexandria database"}, "ground_state": {"method": "r²SCAN", "program": "dft", "energy_above_hull_meV_per_atom": 25, "magnetic_order": "none"}, "notes_on_the_results": {"notes": ["By Löwdin's projections, Nb's d orbitals hold 4.10 electrons, and dxy + dx²−y² − (dxz + dyz)/2 − dz² is +0.05, with z along the axis of Vzz. These counts move charge from anions to cations, so they compare only between sites with like neighbours, and to about 0.03 electron. A positive imbalance makes Vzz more positive, but uneven p orbitals, which aren't counted, often outweigh it.", "At Sc, Ru1 and Ru2, a coarser mesh of k-points may change the gradient by up to a quarter, or by 0.04 × 10²¹ V/m² where it is small.", "Where the asymmetry is near 1, Vzz's sign and axis say little.", "The remaining notes are on the crystal's structure and ground state.", "The crystal lies 25 meV per atom above another structure of this formula, one from the Materials Project in space group Fm-3m."]}, "run_times": {"this_property": ["r²SCAN single point with electric field gradients, 2 runs (8 atoms): 17 s (3,080 k-points) and 17 s (1,400 k-points) on 16 vCPUs (Intel Xeon).", "r²SCAN single point (8 atoms, 704 k-points): 50 s on 4 vCPUs (Intel Xeon).", "Together these used 12 vCPU-minutes."]}}